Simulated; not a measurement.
{"formula": "Ag2CdSiSe4", "space_group": "I-42m", "property": "piezoelectric response", "method": {"name": "r²SCAN+rVV10, from the Berry phases and stresses of strained cells, the Born charges and the vibrations at Γ, at 0 K, with the response to a field in r²SCAN", "program": "dft", "known_error": "In our tests of r²SCAN on three crystals like wurtzite, d₃₃ was 2 to 20% from the measured one, and a soft crystal's coefficients, or those whose electrons' and atoms' parts largely cancel, can be much further off."}, "notes": ["The coefficients are the independent ones of one domain, in Voigt's notation, with x along a and y in the plane of a and b. e is for a held strain, and d for a free crystal.", "The remaining notes are on the crystal's structure and ground state.", "Another structure of this formula, one from our own calculations in space group I-4, lies 12 meV per atom below the crystal.", "r²SCAN+rVV10 puts Cu's and Ag's filled d levels too high, so such a compound's gap is typically 0.6 to 1.1 eV too narrow, and can close."], "caution": "Some of these results are doubtful; see the notes after them.", "values": {"largest_longitudinal_e_C_per_m2": 0.26, "largest_longitudinal_d_pC_per_N": 8.4, "largest_shear_d_pC_per_N": 16.6, "size_of_hydrostatic_d_pC_per_N": 0.0, "largest_longitudinal_g_mV_m_per_N": 89.9, "largest_thickness_coupling_k2_percent": 0.9, "largest_shear_thickness_coupling_k2_percent": 3.8, "largest_clamped_film_e31f_C_per_m2": 0.3, "largest_harvesting_figure_GPa": 1.0, "e_C_per_m2": {"e14": -0.22, "e36": -0.21}, "d_pC_per_N": {"d14": -16.6, "d36": -10.3}, "elastic_constants_GPa": {"C11": 69.9, "C12": 53.0, "C13": 51.6, "C33": 72.1, "C44": 13.5, "C66": 20.9}}, "structure": {"cell": {"a": 5.805, "c": 12.01}, "sites": [["Ag", "4d", 0, 0.5, 0.25], ["Cd", "2a", 0, 0, 0], ["Si", "2b", 0, 0, 0.5], ["Se", "8i", 0.2217, 0.2217, 0.3846]], "relaxed_in": "r²SCAN+rVV10", "starting_structure": "a calculated one, made by putting other elements into a structure from the Materials Project or the Crystallography Open Database and relaxing it with the learned potential PET-OMat"}, "ground_state": {"method": "r²SCAN+rVV10", "program": "dft", "energy_above_hull_meV_per_atom": 30, "magnetic_order": "none"}, "notes_on_the_results": {"notes": ["The longitudinal e is largest in size along (x, y, z) = (0.58, 0.58, 0.58), at −0.26 C/m². Of that, +0.69 comes from the electrons with the atoms held, and −0.95 from the atoms' shifts.", "A plate's most nearly longitudinal thickness vibration has a coupling k² of up to 0.9%, with the plate's normal along (x, y, z) = (0.56, 0.56, 0.61). Along it, the static permittivity with the cell held is 10.1, and the stiffness against stretching is 79 GPa. A shear thickness vibration's k² is up to 3.8%, with the normal along the lattice's [110]. Its motion is along (x, y, z) = (0.00, 0.00, 1.00), with an e of 0.22 C/m² in size and a stiffness at zero field of 13.5 GPa. The static permittivity along that normal is 10.7.", "In a film that its substrate holds in the plane, the transverse coefficient e₃₁,f, which is the charge on its faces for a stretch in the plane, is up to 0.30 C/m² in size, with the film's normal along (x, y, z) = (0.59, 0.59, 0.54). With that normal, e₃₁,f is +0.30 C/m² for a stretch along (x, y, z) = (−0.38, −0.38, 0.84), against +0.27 for one across that. Of the +0.30, −0.84 comes from the electrons with the atoms held, and +1.14 from the atoms' shifts, to which the vibration at 128 cm⁻¹ (42% Se, 30% Ag and 24% Cd, by kinetic energy) gives +0.59. The harvesting figure e₃₁,f²/ε is up to 1.0 GPa, with the normal along (x, y, z) = (0.59, 0.59, 0.55), where the film's relative permittivity is 10.3.", "In size, the largest longitudinal d is 8.4 pC/N, along (x, y, z) = (0.58, 0.58, 0.58). The largest voltage coefficient g of a plate with electrodes on its faces, which is d over the free crystal's permittivity, both along its normal, is 89.9 mV m/N, along (x, y, z) = (0.57, 0.57, 0.60). The largest shear coefficient of any cut is 16.6 pC/N in size, with the field along a, and the shear in the plane normal to the field. The crystal isn't polar, so an equal pressure on all sides gives no polarisation.", "The electrons' and the atoms' parts largely cancel, so e and the figures that follow from it are rough."]}, "run_times": {"this_property": ["r²SCAN+rVV10 finite-difference Γ-point phonons with their ground state (8 atoms, 147 k-points): 78 s on 16 vCPUs (AMD EPYC).", "r²SCAN DFPT permittivity and Born charges with their ground state (8 atoms, 147 k-points, 8×8×8 k-mesh for the density and further k-points of its own for the field's response): 89 s on 16 vCPUs (AMD EPYC).", "r²SCAN+rVV10 single point with Berry-phase polarisation (8 atoms, 8×8×8 k-mesh): 91 s on 4 vCPUs (AMD EPYC).", "r²SCAN+rVV10 single point with Berry-phase polarisation, 4 runs (8 atoms, 8×8×8 k-mesh): 38 to 72 s each on 16 vCPUs (AMD EPYC), summing to 3.7 min.", "Together these used 1.8 vCPU-hours."]}}